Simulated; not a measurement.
{"formula": "LiBa3OsO6", "space_group": "R-3c", "property": "altermagnetism and spin splitting", "method": {"name": "r²SCAN", "program": "dft", "known_error": "Its classing of a given order agreed with a second analysis for all 137 antiferromagnets in our tests, and r²SCAN overstated the largest splitting by 40% in the one metal that we set against photoemission (Yang et al., arXiv:2405.12575)."}, "notes": ["The remaining notes are on the crystal's structure and ground state.", "With spin–orbit coupling a gap in r²SCAN is usually too narrow, so it needn't be nearer the real one than the gap without.", "The magnetic orders were compared without spin–orbit coupling, which is strong on Os, and can change which is lowest.", "r²SCAN can choose the wrong magnetic order, or give one to a crystal that really has none."], "caution": "The crystal's structure or ground state is in some doubt; see the notes after the results.", "values": {"is_altermagnet": true, "largest_spin_moment_within_a_sphere_μB": 1.35, "wave_type": "g", "mean_splitting_in_the_top_1_eV_of_filled_states_eV": 0.004, "mean_splitting_in_the_bottom_1_eV_of_empty_states_eV": 0.006, "largest_splitting_in_those_filled_states_eV": 0.031, "is_clearly_below_other_sorts_of_order": true, "best_other_order_less_best_altermagnet_meV_per_magnetic_atom": 6.0}, "structure": {"cell": {"a": 10.186, "c": 11.483}, "sites": [["Li", "6a", 0, 0, 0.25], ["Ba", "18e", 0.3552, 0, 0.25], ["Os", "6b", 0, 0, 0], ["O", "36f", 0.0168, 0.1636, 0.3961]], "relaxed_in": "r²SCAN", "starting_structure": "a guess, made by putting other elements into another crystal's structure, and relaxing or resizing it with learned potentials"}, "ground_state": {"method": "r²SCAN", "program": "dft", "energy_above_hull_meV_per_atom": 0, "magnetic_order": "antiferromagnetic"}, "notes_on_the_results": {"notes": ["In the calculated order, spins are opposed in all of the Os–Os pairs at 5.74 Å and in all at 6.18 Å. The real crystal's pattern can be another.", "It is an altermagnet, of g-wave type. No translation or inversion takes one spin's atoms to the other's, but a twofold rotation does. So the two spins' bands are split, with a sign that changes across four surfaces through Γ. Of the orders that were searched, the best that isn't an altermagnet lies 6 meV per Os higher. That compares the best order of each sort on the structure and k-points of the search's rougher runs, and so leaves out what each gains by relaxing. An order that alternates from cell to cell is no altermagnet. For each of the 3 distinct ways to double the cell, the one that is most like this order was also run, with no atom moved from this order's own relaxed structure. The lowest of those, which alternates across the (101) planes, lies 15 meV per Os higher. The energy that is given for the best other order counts the lowest of the doubled cells too.", "The splittings leave out spin–orbit coupling, and are between each band and the same band of the other spin at its k-point. A mean splitting is over a mesh of 251 k-points that is skewed to keep off the planes where symmetry allows no splitting. The largest splitting found in the top 1 eV of the filled states is 0.031 eV, between −0.10 and −0.07 eV from the valence top, at a point near k = (0.12, 0.35, 0.22). Bands are paired in order of energy, which understates a splitting where they cross. Here k is in the reciprocal axes of the conventional cell. Spin–orbit coupling can quench or turn the moments of Os, so the real order is unsure.", "The remaining notes are on the crystal's structure and ground state.", "Without a U, the gap in r²SCAN of a compound with moments on an open d shell can be several times too narrow."]}, "run_times": {"this_property": ["r²SCAN single point with band energies (22 atoms, 128 k-points, bands at 125 k-points, spin-polarised): 37 s on 16 vCPUs (Intel Xeon).", "r²SCAN single point, 4 runs (spin-polarised): from 16 s (22 atoms, 4×4×4 k-mesh) to 30 s (44 atoms, 32 k-points) on 16 vCPUs (Intel Xeon), summing to 93 s.", "Together these used 35 vCPU-minutes."]}}